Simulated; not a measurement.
{"what": "Modifying a surface, as before an etch: added I, on bare HfN(100)", "coverage": "4 I atoms in the cell, which is 4.9 per nm², or 1/2 for each (1×1) cell of the unreconstructed face", "series": "The coverage changes, through 1, 2, 4, 6 and 8 in the cell.", "method": "Plane-wave PAW DFT in our DFT code, with a smooth cutoff centred on 570 eV, a shifted 4×4 mesh, a dipole correction, and Gaussian smearing of 0.2 eV, extrapolated to zero. Slabs and gases were relaxed in r²SCAN+rVV10. RPBE and rev-vdW-DF2 are single points on the r²SCAN+rVV10 structures and lattice, and of those only rev-vdW-DF2 has dispersion. The cell keeps the untreated lattice, so a modified layer can be strained. Energies have no zero-point, thermal or spin–orbit terms, and none is a barrier. Each slab's energy had a search for lower electronic states, spin-polarised ones included. Each gas is the lowest of a few shapes, in each functional's own lowest spin, which needn't be the measured ground state.", "starting_surface": "Hf₃₂N₃₂, over 81.5 Å². The slab was cut from the bulk crystal, with 4 atomic layers. The lowest 2 are held at the bulk's places.", "search": "Basin hopping with short anneals, on the learned potentials PET-MAD-XS and PET-MAD-S (1.6), which have no spin, tried 6,866 structures, with the added atoms on the surface, in its bonds and beneath it. The lowest structures with other added elements were also tried here, first on a learned potential. The surface's own atoms could move, but none was added or lost. A structure didn't count if a molecule had come off, if two like added atoms had bonded, if one lay among the held atoms, or if it stood over 6 Å above the starting top. DFT calculated 7 of them and relaxed 1, with PET-MAD-S choosing the optimiser's steps. DFT ranked them without spin, apart from the few that had a search for lower states. The lowest in this cell needn't be the real surface's form, nor one that it can reach.", "known_errors": "This surface's values haven't been checked against measurements. On elemental metals, r²SCAN+rVV10 overbound 14 measured adatoms by a mean 12% of their bonds (0.41 eV), and RPBE erred by 5%. Against nine measured enthalpies of reactions among main-group gases, the bare electronic energies were off by a mean 2% (0.16 eV) in r²SCAN+rVV10, 8% in RPBE, 5% in rev-vdW-DF2 and 2% in HSE06. Against four of tungsten's fluorides, which also lack spin–orbit coupling, r²SCAN+rVV10 overbound by a mean 7% (0.9 eV). Removal energies haven't been checked against measurements, and aren't etch rates. They can jump by several eV between coverages, with how well the hole heals. Of about 1,600 whose remaining atoms another calculation also reached, a fifth were over 10% lower with the rest in its lowest known form. RPBE's removal energies can be far below the others'. In one test each on Si, TiN and HfO₂, relaxing the slabs in RPBE at its own volume raised them by 1, 5 and 19% (up to 0.65 eV), which closed under a fifth of that difference. A second search, twice as hard and from another seed, ended over 0.05 eV a cell above or below the first in 3 of 78 plain overlayers, and in 33 of 76 rebuilt layers. Those 33 differed by a median 3% of the mean reaction energy (0.04 eV), and four by over 10%. On the same structures and one k-point, VASP differed from our DFT code by a mean 0.7% in both 173 reaction energies (0.01 eV) and 100 removal energies (0.03 eV).", "doubts": ["Some of these results are doubtful; see the notes after them."], "lowest_structure_in_r²SCAN+rVV10": "The added atoms lie on the surface, and break none of its back bonds.", "reaction_energies_eV (negative is downhill)": [{"reaction": "1/2 I₂(g) → I(surface)", "mean_from_the_starting_surface": {"r²SCAN+rVV10": -2.79, "RPBE": -2.01, "rev-vdW-DF2": -2.42}, "methods_on_its_sign": "they agree", "mean_from_2_to_4_in_the_cell": {"r²SCAN+rVV10": -2.67, "RPBE": -1.79, "rev-vdW-DF2": -2.32}}, {"reaction": "I(g) → I(surface)", "mean_from_the_starting_surface": {"r²SCAN+rVV10": -3.84, "RPBE": -3.0, "rev-vdW-DF2": -3.54}, "methods_on_its_sign": "they agree"}, {"reaction": "HI(g) → I(surface) + 1/2 H₂(g)", "mean_from_the_starting_surface": {"r²SCAN+rVV10": -2.74, "RPBE": -1.97, "rev-vdW-DF2": -2.41}, "methods_on_its_sign": "they agree"}], "taking_off_an_atom": {"about": "The energy to take one atom of the surface into the gas, alone or with ligands from within 5 Å. PET-MAD-S ranked up to 12 unlike atoms that have enough within that reach, mostly with only their own and the nearest others, and DFT relaxed what the easiest of those left behind. That had no further search, so each value is an upper bound on its reaction's energy in this cell. A lone atom was taken from a modified site. Bonds and moves are net changes, since a like atom can drop into the hole. Only these products were tried.", "from_this_surface": [{"leaves_as": "HfI(g)", "its_unpaired_electrons_in_r²SCAN+rVV10": 1, "energy_eV": {"r²SCAN+rVV10": 8.61, "RPBE": 6.73, "rev-vdW-DF2": 8.49}, "methods_on_the_sign": "they agree", "bonds_cut": {"Hf–N": 5}, "its_ligands": "It had 1 of its 1 ligand already.", "atoms_tried": 2, "largest_move_of_the_rest_Å": 0.14, "doubts": ["Some of these results are doubtful; see the notes after them."], "notes_on_the_results": {"doubts": ["It's magnetic in r²SCAN+rVV10 (1.0 μB over all atoms) but hardly or not at all in RPBE, so that may be r²SCAN's known excess of magnetism."]}}, {"leaves_as": "HfI₄(g)", "its_unpaired_electrons_in_r²SCAN+rVV10": 0, "energy_eV": {"r²SCAN+rVV10": 7.67, "RPBE": 4.64, "rev-vdW-DF2": 6.93}, "methods_on_the_sign": "they agree", "bonds_cut": {"Hf–N": 5, "Hf–I": 4}, "its_ligands": "It had none of its 4 ligands, and took 4 from other atoms.", "atoms_tried": 1, "largest_move_of_the_rest_Å": 0.25}], "from_the_starting_surface": [{"leaves_as": "Hf(g)", "its_unpaired_electrons_in_r²SCAN+rVV10": 2, "energy_eV": {"r²SCAN+rVV10": 8.68, "RPBE": 7.59, "rev-vdW-DF2": 8.72}, "methods_on_the_sign": "they agree", "bonds_cut": {"Hf–N": 5}, "atoms_tried": 1, "largest_move_of_the_rest_Å": 0.16}]}, "the_modified_layer": {"about": "All in r²SCAN+rVV10, as means over each group. For the surface's own atoms, two numbers are the values before and after the modification. Bonds are judged by distance. A back bond joins two of the starting surface's atoms, other than H and terminal groups, and counts as broken once it's 25% longer or another atom has gone into it. ICOHP (more negative for a stronger covalent bond, and not a bond energy) and the bond order ICOBI come from our DFT code's own, still provisional projection, and compare only between bonds of the same elements. Bader's charges are left out where their basins are in doubt. Löwdin's depend on the projection, and show only trends.", "added_atoms": [{"atoms": "4 I, bonded to 1 Hf", "height_over_those_Å": 2.76, "Bader_charge_e": -0.57, "Löwdin_charge_e": -0.21, "I–Hf": {"length_Å": 2.76, "ICOHP_eV": -4.43, "ICOBI": 0.93}}], "lowest_and_highest_added_atom_over_the_starting_top_Å": [2.82, 2.82], "mean_distance_to_the_nearest_like_added_atom_Å": {"I": 4.51}, "the_surface's_atoms": [{"atoms": "4 Hf, bonded to 1 I of the added atoms", "rise_Å": 0.22, "Bader_charge_e": [2.04, 2.22], "change_of_Löwdin_charge_e": 0.04, "back_bonds_an_atom": {"before": 5.0, "kept": 5.0}, "kept_back_bonds": {"to": "N", "length_Å": [2.238, 2.272], "ICOHP_eV": [-4.08, -3.71], "ICOBI": [0.585, 0.513]}}], "broken_back_bonds_in_the_cell": 0, "the_cell's_net_and_summed_absolute_moments_μB": {"after": [0.91, 0.9], "note": "0.9 of that last sum lies on the held atoms at the slab's back, and not in the modified layer."}}, "levels_eV": {"work_function_before_and_after": {"r²SCAN+rVV10": [2.45, 5.04], "RPBE": [2.22, 4.87], "rev-vdW-DF2": [2.84, 5.15]}, "its_change": {"r²SCAN+rVV10": 2.59, "RPBE": 2.65, "rev-vdW-DF2": 2.31}}, "other_structures": {"others_that_r²SCAN+rVV10_relaxed_to_within_0.01_to_0.2_eV_a_cell": 0}, "structure": {"about": "Relaxed in r²SCAN+rVV10, in Cartesian Å, and without its 32 deepest atoms.", "cell": [[9.03, 0.0, 0.0], [0.0, 9.03, 0.0], [0.0, 0.0, 26.0]], "added": ["I 4.52 4.52 11.67", "I 9.03 0.00 11.67", "I 4.52 0.00 11.67", "I 9.03 4.51 11.67"], "others": ["Hf 4.51 0.00 8.91", "Hf 9.03 4.52 8.91", "Hf 0.00 9.03 8.91", "Hf 4.51 4.51 8.91", "Hf 6.77 2.26 8.73", "Hf 2.26 6.77 8.73", "Hf 2.26 2.26 8.73", "Hf 6.77 6.77 8.73", "N 2.26 4.51 8.72", "N 2.26 0.00 8.72", "N 0.00 6.77 8.72", "N 4.51 6.77 8.72", "N 4.51 2.26 8.72", "N 6.77 4.51 8.72", "N 0.00 2.26 8.72", "N 6.77 0.00 8.72", "N 0.00 4.51 6.61", "N 0.00 0.00 6.61", "N 4.52 4.51 6.61", "N 4.52 0.00 6.61", "N 6.77 2.26 6.60", "N 2.26 6.77 6.60", "N 2.26 2.26 6.60", "N 6.77 6.77 6.60", "Hf 6.77 4.51 6.49", "Hf 0.00 6.77 6.49", "Hf 6.77 0.00 6.49", "Hf 0.00 2.26 6.49", "Hf 2.26 4.51 6.49", "Hf 4.51 6.77 6.49", "Hf 2.26 0.00 6.49", "Hf 4.51 2.26 6.49"]}, "notes_on_the_results": {"doubts": ["It's magnetic in r²SCAN+rVV10 (0.9 μB over all atoms) but hardly or not at all in RPBE, so that may be r²SCAN's known excess of magnetism."]}, "run_times": ["r²SCAN+rVV10 relaxation of the starting surface in our DFT code, with other functionals' single points (64 atoms): 7,246 s on 16 vCPUs (Intel Xeon).", "r²SCAN+rVV10 relaxations of a gas in our DFT code, with other functionals' single points, 7 runs (1 to 5 atoms): 29 to 3,145 s each on 8 vCPUs (AMD EPYC, AMD EPYC 9755, Intel Xeon).", "relaxations with the treatment undone, on the learned potential PET-MAD-S (1.6): 16 s on 32 vCPUs (AMD EPYC 9755).", "r²SCAN+rVV10 relaxations of the surfaces that products leave behind, in our DFT code, with other functionals' single points, 3 runs (63 to 66 atoms): 1,274 to 6,111 s each on 32 vCPUs (AMD EPYC, AMD EPYC 9755).", "basin hopping on the learned potentials PET-MAD-XS and PET-MAD-S (1.6), 2 runs (68 atoms): 645 to 709 s each on 16 vCPUs (AMD EPYC).", "r²SCAN+rVV10 relaxations of a coverage's candidates in our DFT code, with other functionals' single points (68 atoms): 4,652 s on 32 vCPUs (AMD EPYC 9755).", "relaxations with a learned potential, and not DFT, 2 runs (68 atoms): 1 s each on one shared H100."]}